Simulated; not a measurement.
{"formula": "HgIn4Te3", "space_group": "Pmn2_1", "property": "orbital make-up of the electronic states", "method": {"name": "r²SCAN+rVV10, with Löwdin's projections of the states", "program": "our DFT code", "known_error": "In our tests on 61 crystals, our DFT code and VASP agreed within 0.05 eV on a centre and 1 point on a share nine times in ten, but another choice of orbitals often changes a share by 10 to 60% of itself, and typically moves a centre by 0.1 eV, or by 0.3 for an early metal's d and 0.7 for a metal's p."}, "notes": ["Our DFT code projects the states on free atoms' orbitals, made orthogonal by Löwdin's method, and our own script averages over energy, so counts and shares are approximate.", "A shell's centre is the mean energy of the middle 80% of its filled states, over all its element's atoms, and its marks are the means around their 10% and 90% points. Its count includes its share of the bonds, so a formally empty shell has one too.", "Energies are from the Fermi level, and states are counted down to −17 eV. A shell may have gaps between its marks, so its centre is a mean and needn't be a level. Weight in a distant band can pull a mark far out, and the centre too.", "Densities of states are of both spins, and are converged to about 5%, except beside narrow peaks and in dips. Those at the Fermi level are averaged over about 0.1 eV, so beside a steep edge they take in its tail.", "The rest of the states lies in shells that aren't named, such as most elements' outer s, or in no orbital, as between the atoms. Most metals' empty p shells aren't projected on, so their neighbours' counts and shares take in part of that weight.", "These states are calculated without spin–orbit coupling, which would split Hg 5d, In 5p and Te 5p."], "caution": "The crystal's structure or ground state is in some doubt; see the notes after the results.", "values": {"filled_shells": {"Hg 5d": {"electrons_per_atom": 9.9, "centre_eV": -7.43, "lower_mark_eV": -7.6, "upper_mark_eV": -6.9}, "In 5s": {"electrons_per_atom": 1.5, "centre_eV": -4.71, "lower_mark_eV": -8.5, "upper_mark_eV": -0.7}, "In 5p": {"electrons_per_atom": 1.7, "centre_eV": null, "lower_mark_eV": null, "upper_mark_eV": -0.7}, "Te 5s": {"electrons_per_atom": 1.7, "centre_eV": -11.51, "lower_mark_eV": -12.1, "upper_mark_eV": -9.2}, "Te 5p": {"electrons_per_atom": 4.3, "centre_eV": -3.08, "lower_mark_eV": -5.5, "upper_mark_eV": -1.0}}, "states_at_the_fermi_level_per_eV_per_atom": 0.006, "mean_states_per_eV_per_atom_in_ranges_from_the_fermi_level": {"−1.5 to 0 eV": 0.46, "−0.3 to 0 eV": 0.096, "0 to 0.3 eV": 0.002, "0 to 1.5 eV": 0.25}, "shares_at_the_fermi_level_percent": {"Te 5p": 40, "In 5p": 29, "In 5s": 23, "Hg 5d": 1, "the rest": 6}, "states_at_the_fermi_level_per_eV_per_atom_of_its_element": {"Hg 5d": 0.001, "In 5s": 0.003, "In 5p": 0.003, "Te 5s": 0.0, "Te 5p": 0.006}}, "structure": {"cell": {"a": 9.494, "b": 8.153, "c": 7.705}, "sites": [["Hg", "2a", 0, 0.1673, 0], ["In", "2a", 0, 0.1502, 0.3524], ["In", "2a", 0, 0.8525, 0.8879], ["In", "4b", 0.2309, 0.3263, 0.8864], ["Te", "2a", 0, 0.8119, 0.5053], ["Te", "4b", 0.246, 0.3334, 0.5028]], "relaxed_in": "r²SCAN+rVV10", "starting_structure": "a calculated one from the Alexandria database"}, "ground_state": {"method": "r²SCAN+rVV10", "program": "our DFT code", "energy_above_hull_meV_per_atom": 115, "magnetic_order": "none"}, "notes_on_the_results": {"notes": ["Part of In 5p lies far down, among the s bands, which pull its lower mark down to −10.4 eV, and can pull its centre too, which comes out at −3.46 eV, so neither is given as a value.", "Within 1.5 eV of the Fermi level the density of states, per eV and atom and averaged over about 0.1 eV, is highest (1.11) at −0.65 eV. It stays above half of that from −0.88 to −0.48 eV. Within 1.5 eV of the Fermi level it is lowest (0.002) at +0.15 eV.", "The remaining notes are on the crystal's structure and ground state.", "The ground state's bands, in r²SCAN+rVV10, touch or overlap only slightly, and that functional can close a real gap."]}, "run_times": {"this_property": ["Our DFT code, r²SCAN+rVV10 single point with density of states (16 atoms, 100 k-points, 504-point k-mesh for the density of states): 2.6 min on 16 vCPUs (AMD EPYC)."]}}